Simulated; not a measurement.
{"material": "amorphous SiO₂/largely crystalline HfO₂ with an oxide layer of 75% Ge and 25% Sr", "family": "dipole layers between amorphous silica and largely crystalline hafnia", "design": {"dopant": "Ge", "codopant": "Sr", "share": 25}, "added_cations_1e14_per_cm2": {"Ge": 5.44, "Sr": 1.81}, "method": "Learned potentials made this structure. NEP89 quenched the two films, and PET-MAD relaxed them, and then, with every mass set to 25 u, melted the middle of the stack at 5000 K, held it at 3200 K for 4.5 ps, cooled it to 1400 K in 9 ps and then to 100 K, and relaxed it. r²SCAN at 500 eV (PAW, Γ point, dipole correction) then relaxed it for up to 12 steps, towards 0.12 eV/Å. Atoms tagged 0 stayed where the potentials put them, and those tagged 2 moved as one body. The undoped stacks' and crystalline oxides' values were calculated beforehand in the DFT code, with the same PAW files. A threshold shift is the vacuum step of a blank, which is the same stack with a layer of HfO₂, less this stack's.", "check_against_measurements": "This method missed its check: for six elements, differences between mean shifts were 0.32 V off, where 0.25 was allowed and predicting no change gives 0.44. That supports a large change's direction, and not its size. The other quantities are unchecked. No measured shift was compared for Ge. Measured with Sr alone, in other stacks: the most negative of five caps of unknown dose (Kirsch et al., Applied Physics Letters, 2008), whose shifts were 0.25 to 0.6 V in size (Sivasubramani et al., VLSI Symposium 2007).", "limits": "There is no silicon channel, gate metal or fixed charge, and the layer was put at the interface by hand. The potentials have no explicit long-range electrostatics. PET-MAD's energies favour large dipoles more than r²SCAN's do, so it probably exaggerates differences between layers. The slab's free faces can set its gap. The melt's height is fixed by an assumed volume for each oxide, which the added thickness mostly repeats.", "note": "This is one small glass. Its step scatters from glass to glass by 0.6 to 1.2 V, depending on the layer, so only the mean of many is a prediction. A state's shares are as the DFT code divides it among the atoms, and another division would give other shares.", "zero_of_the_shifts": "The blank only adds HfO₂ to HfO₂, which should shift nothing, yet its vacuum step lies 0.26 ± 0.05 V from that of the stack with no layer, for an unknown cause. So the zero of these shifts is unsure by about that much, and those from the blank were mostly more negative than the measured ones.", "threshold_shift_of_all_cells_V": {"mean": -0.5, "standard_error": 0.07, "cells": 128, "mean_from_the_stack_with_no_layer": -0.235}, "r2SCAN": {"vacuum_step_hafnia_less_silica_eV": -0.712, "slab_gap_eV": 3.535, "highest_filled_state_shares": {"O": 0.95, "Si": 0.0, "Hf": 0.05, "Ge": 0.0, "Sr": 0.0}, "lowest_empty_state_shares": {"O": 0.58, "Si": 0.05, "Hf": 0.04, "Ge": 0.31, "Sr": 0.02}, "threshold_shift_V": -0.315, "largest_force_left_eV_per_angstrom": 0.104, "dopants": {"Ge": {"effective_coordination_number": 3.98, "oxygen_bond_angstrom": 1.767, "share_of_its_oxygens_on_Si": 0.46, "share_of_its_oxygens_on_Hf": 0.54}, "Sr": {"effective_coordination_number": 3.69, "oxygen_bond_angstrom": 2.458, "share_of_its_oxygens_on_Si": 0.22, "share_of_its_oxygens_on_Hf": 0.67}}, "Si_O_Si_bridges": 41, "oxygens_on_one_Si": 14, "O_O_bonds": 0}, "structure_from_the_learned_potentials": {"cell_angstrom": [10.5, 10.5, 29.0], "elements": "O Si O Si O O O O O O Si O Si O O O O Si O Si O O O Si O O Si O O O O Si Si Si O O Si O Si O O O O O O O Si Si Si O Si O Si Si O Si O O O O Si O Si Si O O O O O O Si O O Hf O O O O O O O Hf O O Hf O O Hf Hf Hf Hf O O O O O Hf O O O O O Hf O Hf Hf Hf O Hf O Hf Hf O O O Hf O Hf Hf O O O O Hf O O O O O O Hf O O Hf O O Hf O O Hf Hf O O O O O O O O O O Ge O Ge O Sr O Ge Sr O Ge O O O Ge Ge", "tags": "1000110001011011010110111001100111110001110011100010011110000100000001001121121222111222111222112121122121211221121121122122122221122211211222111111111111111111111111", "positions_angstrom": [[3.662, 2.57, 13.243], [8.499, 0.38, 6.392], [6.005, 5.307, 7.984], [9.253, 5.872, 6.927], [6.521, 2.268, 12.067], [7.27, 3.88, 9.493], [2.183, 1.842, 8.173], [8.112, 10.235, 7.835], [0.698, 2.908, 6.253], [6.314, 8.943, 9.191], [9.8, 2.844, 7.1], [9.341, 5.515, 10.33], [0.999, 1.948, 9.313], [5.594, 0.103, 7.366], [8.232, 3.156, 13.964], [1.257, 3.273, 10.306], [1.512, 9.627, 7.842], [5.935, 7.719, 10.132], [10.091, 1.973, 8.436], [8.807, 6.954, 9.769], [4.931, 3.235, 10.112], [7.318, 10.379, 5.38], [6.501, 1.022, 9.692], [7.0, 3.528, 12.983], [7.939, 8.669, 12.708], [7.854, 5.862, 6.095], [1.434, 7.113, 6.078], [10.261, 9.867, 12.328], [2.672, 8.278, 9.86], [1.994, 0.681, 5.812], [9.397, 4.352, 7.466], [9.35, 8.545, 12.043], [0.826, 0.492, 12.042], [4.379, 3.445, 14.424], [10.209, 7.238, 12.51], [4.702, 6.68, 9.69], [5.011, 2.874, 6.177], [5.503, 6.865, 5.877], [4.252, 7.87, 5.885], [7.248, 6.823, 10.227], [4.422, 0.159, 14.43], [0.939, 0.781, 10.446], [9.069, 6.907, 8.191], [4.816, 9.271, 5.169], [9.384, 8.304, 10.405], [3.075, 6.417, 11.883], [8.237, 4.365, 10.663], [2.5, 8.381, 8.233], [2.096, 2.129, 6.568], [8.59, 2.023, 6.37], [3.713, 7.414, 10.776], [5.71, 4.23, 5.596], [5.738, 3.947, 8.861], [0.16, 6.158, 13.58], [9.164, 3.1, 11.11], [5.611, 1.854, 10.776], [4.994, 8.265, 11.403], [1.685, 7.072, 7.697], [0.053, 6.23, 5.959], [9.991, 10.393, 6.086], [1.025, 9.971, 6.311], [7.406, 4.748, 12.005], [6.66, 10.376, 8.548], [6.28, 5.552, 6.383], [3.852, 8.416, 7.352], [5.303, 1.534, 5.295], [3.381, 3.003, 6.143], [5.571, 2.79, 7.722], [1.128, 8.597, 5.483], [3.372, 4.729, 14.501], [5.718, 0.02, 5.743], [2.946, 6.941, 5.392], [1.184, 5.641, 20.099], [8.287, 8.939, 18.408], [6.406, 9.2, 22.011], [1.208, 8.441, 16.591], [1.399, 5.614, 16.716], [6.404, 3.954, 22.012], [0.502, 4.717, 12.853], [8.156, 3.627, 23.823], [8.156, 8.879, 23.824], [4.654, 5.068, 22.306], [8.899, 0.567, 14.88], [1.203, 0.433, 20.174], [9.85, 1.325, 19.607], [9.905, 9.202, 22.008], [1.162, 1.185, 23.771], [8.155, 10.316, 22.298], [1.242, 3.552, 17.036], [4.908, 9.085, 18.462], [6.391, 6.41, 19.605], [9.908, 1.227, 21.817], [4.656, 1.185, 23.77], [2.902, 3.955, 22.013], [6.406, 7.725, 18.055], [0.249, 2.783, 18.59], [4.656, 10.315, 22.299], [3.929, 9.071, 16.718], [1.153, 3.625, 23.831], [7.987, 2.24, 18.98], [4.776, 7.727, 19.999], [6.405, 6.478, 21.821], [2.904, 7.731, 23.403], [2.184, 0.329, 17.85], [2.904, 2.478, 23.398], [3.081, 1.248, 19.528], [9.905, 2.481, 23.399], [8.664, 8.28, 16.553], [2.914, 7.314, 16.304], [1.151, 8.878, 23.825], [1.155, 5.066, 22.305], [9.729, 6.232, 19.709], [6.669, 10.183, 18.182], [2.908, 1.232, 21.811], [9.99, 10.325, 18.213], [2.928, 6.757, 19.729], [4.651, 3.625, 23.827], [10.168, 6.903, 16.587], [3.624, 0.895, 16.254], [9.908, 3.95, 22.012], [8.148, 1.188, 23.768], [10.359, 7.897, 18.643], [1.161, 6.438, 23.775], [1.154, 10.318, 22.298], [8.192, 10.49, 20.194], [2.91, 6.481, 21.818], [2.904, 9.206, 22.016], [9.905, 6.477, 21.821], [8.157, 6.437, 23.776], [8.068, 5.145, 20.205], [6.466, 1.162, 19.608], [6.403, 1.228, 21.812], [4.656, 8.875, 23.824], [6.406, 7.729, 23.403], [3.649, 6.438, 17.878], [4.92, 2.54, 19.958], [9.905, 7.734, 23.4], [4.469, 5.233, 20.178], [8.129, 7.597, 19.869], [6.403, 2.48, 23.396], [8.157, 5.067, 22.303], [4.655, 6.435, 23.78], [2.98, 3.292, 18.479], [4.587, 10.42, 20.158], [2.379, 8.579, 19.13], [4.498, 0.816, 11.351], [4.718, 2.617, 15.757], [2.224, 0.113, 12.727], [10.134, 3.116, 15.78], [4.102, 7.309, 14.643], [0.29, 1.944, 12.835], [3.21, 6.245, 13.621], [1.595, 6.708, 14.21], [9.519, 2.076, 14.522], [4.6, 0.972, 17.987], [7.195, 9.355, 14.747], [2.156, 2.192, 15.968], [3.798, 0.848, 12.961], [7.943, 3.748, 17.091], [5.797, 4.071, 13.903], [1.078, 9.394, 18.183], [9.357, 5.558, 17.81], [9.658, 6.09, 14.825], [5.98, 4.688, 18.228], [4.573, 3.938, 18.945], [0.248, 3.434, 11.733]]}, "structure_after_r2SCAN": {"cell_angstrom": [10.5, 10.5, 29.0], "elements": "O Si O Si O O O O O O Si O Si O O O O Si O Si O O O Si O O Si O O O O Si Si Si O O Si O Si O O O O O O O Si Si Si O Si O Si Si O Si O O O O Si O Si Si O O O O O O Si O O Hf O O O O O O O Hf O O Hf O O Hf Hf Hf Hf O O O O O Hf O O O O O Hf O Hf Hf Hf O Hf O Hf Hf O O O Hf O Hf Hf O O O O Hf O O O O O O Hf O O Hf O O Hf O O Hf Hf O O O O O O O O O O Ge O Ge O Sr O Ge Sr O Ge O O O Ge Ge", "tags": "1000110001011011010110111001100111110001110011100010011110000100000001001121121222111222111222112121122121211221121121122122122221122211211222111111111111111111111111", "positions_angstrom": [[3.628, 2.45, 13.053], [8.499, 0.38, 6.392], [6.005, 5.307, 7.984], [9.253, 5.872, 6.927], [6.458, 2.224, 12.027], [7.267, 3.863, 9.482], [2.183, 1.842, 8.173], [8.112, 10.235, 7.835], [0.698, 2.908, 6.253], [6.296, 8.968, 9.225], [9.8, 2.844, 7.1], [9.314, 5.512, 10.327], [0.998, 1.941, 9.296], [5.594, 0.103, 7.366], [8.072, 3.098, 13.966], [1.254, 3.263, 10.269], [1.512, 9.627, 7.842], [5.924, 7.725, 10.141], [10.091, 1.973, 8.436], [8.787, 6.95, 9.76], [4.912, 3.244, 10.096], [7.318, 10.379, 5.38], [6.533, 1.055, 9.649], [6.893, 3.503, 12.936], [7.884, 8.597, 12.609], [7.854, 5.862, 6.095], [1.434, 7.113, 6.078], [10.163, 9.905, 12.272], [2.664, 8.276, 9.854], [1.994, 0.681, 5.812], [9.397, 4.352, 7.466], [9.313, 8.552, 11.98], [0.782, 0.47, 11.992], [4.261, 3.334, 14.268], [10.255, 7.288, 12.406], [4.7, 6.699, 9.642], [5.011, 2.874, 6.177], [5.503, 6.865, 5.877], [4.252, 7.87, 5.885], [7.227, 6.815, 10.207], [4.424, 0.04, 14.244], [0.922, 0.763, 10.404], [9.069, 6.907, 8.191], [4.816, 9.271, 5.169], [9.353, 8.323, 10.344], [3.056, 6.33, 11.785], [8.222, 4.352, 10.658], [2.5, 8.381, 8.233], [2.096, 2.129, 6.568], [8.59, 2.023, 6.37], [3.697, 7.382, 10.744], [5.71, 4.23, 5.596], [5.738, 3.947, 8.861], [0.155, 6.166, 13.451], [9.153, 3.093, 11.101], [5.581, 1.833, 10.712], [4.961, 8.224, 11.412], [1.685, 7.072, 7.697], [0.053, 6.23, 5.959], [9.991, 10.393, 6.086], [1.025, 9.971, 6.311], [7.368, 4.72, 11.984], [6.66, 10.376, 8.548], [6.28, 5.552, 6.383], [3.852, 8.416, 7.352], [5.303, 1.534, 5.295], [3.381, 3.003, 6.143], [5.571, 2.79, 7.722], [1.128, 8.597, 5.483], [3.178, 4.554, 14.326], [5.718, 0.02, 5.743], [2.946, 6.941, 5.392], [1.043, 5.586, 19.858], [8.141, 8.898, 18.206], [6.262, 9.131, 21.772], [1.063, 8.4, 16.381], [1.259, 5.563, 16.54], [6.259, 3.885, 21.773], [0.54, 4.744, 12.725], [8.012, 3.558, 23.584], [8.012, 8.81, 23.585], [4.51, 4.999, 22.066], [8.777, 0.477, 14.701], [1.056, 0.304, 19.922], [9.712, 1.264, 19.369], [9.76, 9.133, 21.768], [1.018, 1.116, 23.531], [8.01, 10.248, 22.058], [1.165, 3.494, 16.84], [4.756, 9.017, 18.253], [6.255, 6.357, 19.376], [9.764, 1.158, 21.577], [4.512, 1.116, 23.531], [2.758, 3.886, 21.774], [6.262, 7.676, 17.839], [0.177, 2.698, 18.388], [4.512, 10.246, 22.059], [3.801, 9.023, 16.483], [1.009, 3.556, 23.592], [7.861, 2.158, 18.708], [4.635, 7.66, 19.786], [6.261, 6.409, 21.582], [2.76, 7.662, 23.163], [2.047, 0.28, 17.625], [2.76, 2.41, 23.158], [2.936, 1.194, 19.3], [9.761, 2.412, 23.159], [8.522, 8.227, 16.352], [2.787, 7.257, 16.122], [1.006, 8.81, 23.586], [1.011, 4.997, 22.066], [9.587, 6.184, 19.486], [6.52, 10.129, 17.95], [2.763, 1.163, 21.571], [9.842, 10.286, 17.964], [2.789, 6.685, 19.504], [4.506, 3.556, 23.587], [10.032, 6.883, 16.395], [3.5, 0.792, 16.05], [9.764, 3.882, 21.772], [8.004, 1.12, 23.529], [10.222, 7.87, 18.458], [1.017, 6.369, 23.535], [1.01, 10.249, 22.058], [8.054, 10.424, 19.951], [2.765, 6.412, 21.579], [2.759, 9.137, 21.776], [9.76, 6.408, 21.582], [8.013, 6.368, 23.537], [7.932, 5.085, 19.97], [6.338, 1.107, 19.371], [6.259, 1.159, 21.573], [4.512, 8.806, 23.585], [6.262, 7.66, 23.163], [3.532, 6.349, 17.659], [4.799, 2.484, 19.724], [9.761, 7.665, 23.161], [4.325, 5.164, 19.942], [7.983, 7.541, 19.649], [6.259, 2.411, 23.156], [8.013, 4.998, 22.064], [4.511, 6.366, 23.541], [2.86, 3.229, 18.257], [4.449, 10.366, 19.925], [2.285, 8.498, 18.843], [4.479, 0.735, 11.186], [4.652, 2.494, 15.572], [2.181, 0.026, 12.63], [10.042, 3.046, 15.627], [4.11, 7.108, 14.547], [0.274, 1.923, 12.784], [3.176, 6.104, 13.515], [1.59, 6.695, 14.098], [9.405, 1.99, 14.413], [4.449, 0.898, 17.77], [6.992, 9.282, 14.614], [2.074, 2.135, 15.74], [3.78, 0.729, 12.795], [7.801, 3.726, 16.841], [5.64, 4.069, 13.769], [0.94, 9.356, 17.973], [9.187, 5.542, 17.587], [9.589, 6.043, 14.626], [5.854, 4.643, 17.998], [4.455, 3.88, 18.709], [0.25, 3.411, 11.691]]}, "run_times": ["melt and quench of 2 cells with the learned potential PET-MAD, 64 runs (166 atoms): 2,012 to 7,295 s each on 4 vCPUs (AMD EPYC, Intel Xeon).", "r²SCAN relaxation, 128 runs (166 atoms): 103 to 1,021 s each on 16 vCPUs (AMD EPYC, Intel Xeon).", "HSE06 single point, 4 runs (166 atoms): 735 to 802 s each on 16 vCPUs (AMD EPYC, Intel Xeon)."]}